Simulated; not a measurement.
{"formula": "CH4O2N2", "space_group": "P2_12_12_1", "property": "band gap under pressure", "method": {"name": "r²SCAN+rVV10, from cells of slightly less and more volume with the shape and atoms relaxed, at 0 K", "program": "dft", "known_error": "In our tests of r²SCAN on nine mostly stiff crystals without moments, the gap's dE/d ln V was on average 1.0 eV from the measured one and its dE/dP 7 meV per GPa, though a soft crystal's error per GPa can be many times that."}, "notes": ["Its molecules, chains or layers are only weakly bound to one another, so the modulus, and any slope per GPa, is rough.", "The remaining notes are on the crystal's structure and ground state.", "In a crystal of molecules, the gap in r²SCAN+rVV10 was typically 35 to 45% narrower than by G₀W₀ in our tests."], "values": {"gap_slope_with_pressure_meV_per_GPa": -51.4, "gap_slope_with_log_volume_eV": 1.61, "least_direct_gap_slope_with_log_volume_eV": 1.51, "hydrostatic_bulk_modulus_GPa": 31.3}, "structure": {"cell": {"a": 4.578, "b": 7.284, "c": 8.561}, "sites": [["C", "4a", 0.1151, 0.0161, 0.4952], ["H", "4a", 0.0609, 0.2228, 0.8531], ["H", "4a", 0.1559, 0.8491, 0.7718], ["H", "4a", 0.2133, 0.3446, 0.7037], ["H", "4a", 0.2981, 0.5128, 0.9147], ["O", "4a", 0.0431, 0.1249, 0.3869], ["O", "4a", 0.1493, 0.072, 0.0048], ["N", "4a", 0.0456, 0.3418, 0.7864], ["N", "4a", 0.0839, 0.5005, 0.882]], "relaxed_in": "r²SCAN+rVV10", "starting_structure": "a measured one from the Crystallography Open Database"}, "ground_state": {"method": "r²SCAN+rVV10", "program": "dft", "energy_above_hull_meV_per_atom": 133, "band_gap_eV": 5.99, "magnetic_order": "none"}, "notes_on_the_results": {"notes": ["With 2% less and more volume (steps of 0.02 in ln V), and the shape and atoms relaxed, the pressure changes by +0.68 and −0.57 GPa, which is a bulk modulus of 31.3 GPa. Each 1% of volume changes a by 0.15%, b by 0.55% and c by 0.30%.", "The r²SCAN+rVV10 gap changes by −33 meV when squeezed and by +31 meV when stretched, so dE/d ln V is 1.61 eV and dE/dP is −51.4 meV per GPa.", "The least direct gap changes by −31 meV when squeezed and by +29 meV when stretched, so its dE/d ln V is 1.51 eV and its dE/dP is −48.2 meV per GPa."]}, "run_times": {"this_property": ["r²SCAN+rVV10 relaxation in a fixed cell, 6 runs (36 atoms, 144 k-points): from 20 s (1 step) to 62 s (9 steps) on 16 vCPUs (Intel Xeon), summing to 4.0 min.", "r²SCAN+rVV10 single point with band energies, 3 runs (36 atoms): from 8 s (32 k-points, bands at 49 k-points) to 16 s (45 k-points, bands at 41 k-points) on 16 vCPUs, summing to 36 s.", "Together these used 74 vCPU-minutes."]}}